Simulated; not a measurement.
{"formula": "Na3In3TeS8", "space_group": "R-3m", "property": "Bader charges", "method": {"name": "r²SCAN, with Bader's analysis of the density", "program": "our DFT code", "known_error": "In our tests on over 100 crystals, our DFT code's and VASP's mean charges of an element differed by 0.01 e in the median, and by about 0.3 e at most, in perchlorates, where our DFT code's match a calculation with all the electrons."}, "notes": ["Sites are numbered by element in the order of the structure's list, and are given only where an element's atoms differ by 0.05 e or more.", "A Bader charge is not an oxidation state: in a salt it's usually smaller, and in an alloy it also counts how the atoms share the space.", "Our own script averages the atoms' charges, and gives any maximum of the density on a bond between two like atoms of a non-metal or metalloid to those atoms.", "The values leave out spin–orbit coupling.", "The remaining notes are on the crystal's structure and ground state.", "The gap in r²SCAN is typically 20 to 30% too narrow, by our tests."], "structure": {"cell": {"a": 7.623, "c": 20.149}, "sites": [["Na", "9d", 0.5, 0, 0.5], ["In", "9e", 0.5, 0, 0], ["Te", "3a", 0, 0, 0], ["S", "6c", 0, 0, 0.2612], ["S", "18h", 0.165, 0.835, 0.5926]], "relaxed_in": "r²SCAN", "starting_structure": "a calculated one from the Alexandria database"}, "values": {"mean_charges_e": {"Na": 0.87, "In": 1.46, "Te": 1.26, "S": -1.03}, "charges_of_unlike_sites_e": {"S1": -1.15, "S2": -0.99}, "mean_basin_volumes_Å3": {"Na": 9.5, "In": 15.0, "Te": 19.4, "S": 30.5}}, "ground_state": {"method": "r²SCAN", "program": "our DFT code", "energy_above_hull_meV_per_atom": 20, "magnetic_order": "none"}, "run_times": {"this_property": ["Our DFT code, r²SCAN single point with Bader charges (15 atoms, 5×5×5 k-mesh): 23 s on 4 vCPUs (Intel Xeon)."]}}